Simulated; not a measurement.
{"formula": "BaCrF7", "space_group": "P2_1/c", "property": "magnetic ground state among collinear orders", "method": {"name": "r²SCAN+U (U = 1 eV on Cr)", "program": "dft", "known_error": "On oxides and halides with a U in our tests, it told rightly whether a magnet has a net moment or is an antiferromagnet in 158 of 184, missed measured ordered moments by 0.3 μB on average, and gave an order to 10 of 11 that really have none. Its competing phases and elements may have used any of our builds. Put on one zero, their energies agreed within 0.13 meV per atom in nine of ten, but about one magnetic run in fifty ended in another state."}, "notes": ["The moments are spins alone, and a site's is that within a sphere whose radius is about 0.4 of its atom's shortest bond.", "A label such as F1 counts that element's sites, in the structure's order.", "The polarisation is averaged over about 0.1 eV."], "caution": "Some of these results are doubtful; see the notes after them.", "structure": {"cell": {"a": 5.332, "b": 9.785, "c": 9.811, "beta": 93.68}, "sites": [["Ba", "4e", 0.2463, 0.2091, 0.0022], ["Cr", "4e", 0.317, 0.6052, 0.1922], ["F", "4e", 0.044, 0.6877, 0.2488], ["F", "4e", 0.0979, 0.5329, 0.5816], ["F", "4e", 0.1558, 0.0458, 0.6392], ["F", "4e", 0.2459, 0.6893, 0.0277], ["F", "4e", 0.396, 0.5347, 0.3599], ["F", "4e", 0.4035, 0.0431, 0.3723], ["F", "4e", 0.5053, 0.7444, 0.7456]], "relaxed_in": "r²SCAN+U (U = 1 eV on Cr)", "starting_structure": "a calculated one from the Materials Project"}, "values": {"magnetic_order": "ferromagnetic", "kind_of_order_is_decided_in_this_method": false, "net_moment_μB_per_formula_unit": 2.0, "magnetisation_T": 0.18, "site_moments_μB": {"Cr": 1.29, "F1": -0.03, "F2": 0.48, "F6": -0.05}, "spin_polarisation_at_fermi_level_percent": 100, "whole_band_gap_of_the_insulating_spin_eV": 2.48, "list_of_orders": [{"order": "parallel spins", "energy_meV_per_magnetic_atom": 0}, {"order": "spins opposed in none of the Cr–Cr pairs at 4.82 Å, none at 5.31 Å and all at 5.36 Å", "energy_meV_per_magnetic_atom": 0.9}, {"order": "spins opposed in none of the Cr–Cr pairs at 4.82 Å, all at 5.31 Å and half at 5.36 Å", "energy_meV_per_magnetic_atom": 1.4}, {"order": "spins opposed in half of the Cr–Cr pairs at 4.82 Å, half at 5.31 Å and half at 5.36 Å", "energy_meV_per_magnetic_atom": 5.4}, {"order": "spins opposed in all of the Cr–Cr pairs at 4.82 Å, all at 5.31 Å and all at 5.36 Å", "energy_meV_per_magnetic_atom": 10.0}]}, "ground_state": {"method": "r²SCAN+U", "program": "dft", "energy_above_hull_meV_per_atom": 16}, "notes_on_the_results": {"notes": ["By their coarse meshes of k-points, the list's energies can be several meV off.", "The magnetic order is undecided, since the lowest states are too close to rank with confidence. One of them has opposed spins and no net moment, and the values are for another.", "This is the lowest state found from 19 collinear starts. The list's distances and energies, per Cr, are from rougher runs with fewer k-points, on the structure relaxed from parallel spins. With the full k-points, and relaxed only where that promised a gain, the best other state lies 1.0 meV per Cr higher. The list leaves out further states, from +10.3 up.", "The electrons with a U may settle in several states, and this is the lowest that a search found in this cell.", "The ground state's Fermi level lies less than 0.1 eV above a gap of about 0.3 eV, with 2 electrons between them for every 36 atoms, and less than 0.1 eV below a gap of about 0.6 eV, with 2 holes between them for every 36 atoms. It is a half-metal, with its gap in the minority spin.", "The crystal comes out as a metal with its U, which suits insulators: a U favours moments, and an order of charges or orbitals that would open a gap can be missed."]}}